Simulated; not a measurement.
{"formula": "Ag2InAlSe4", "space_group": "I-4", "property": "point defect", "of": {"defect": "Mg on Al's site"}, "method": {"name": "r²SCAN+rVV10 supercell at one k-point, searched from several starting structures in PBEsol, corrected for its size, and set against HSE06's band edges", "program": "VASP 6.6.1, with our DFT code for the band edges and the permittivity, and pydefect 0.10.1 for the correction", "known_error": "Twenty-four acceptors' levels were 0.26 eV from measured ones on average, and mostly too deep; formation energies were 0.5 eV off for Schottky and Frenkel pairs, nearly all in halides, and a like calculation of neutral oxygen vacancies was 0.8 eV off."}, "notes": ["Charges from +3 to −1 were calculated, in a supercell of 48 atoms whose images lie 11.1 Å apart. There, at one mean-value k-point, away from Γ, VASP relaxed twelve defect structures with PBEsol, and then, with r²SCAN+rVV10, the best at each charge that the defect held. A relaxation stops, often at its first step in the second functional, once it is predicted to gain under 4 meV more in the first or 8 meV in the second, and that gain is counted. One that runs out of steps may have up to 50 meV left. The size correction (after Kumagai and Oba) uses a static permittivity of 9.6 to 9.7 by axis.", "The remaining notes are on the crystal's structure and ground state.", "r²SCAN+rVV10 puts Cu's and Ag's filled d levels too high, so such a compound's gap is typically 0.6 to 1.1 eV too narrow, and can close."], "caution": "Some of these results are doubtful; see the notes after them.", "values": {"host_band_gap_eV": 1.61, "stable_charges": [0, -1], "transition_levels": [{"charges": "0/-1", "above_valence_band_eV": 0.11, "below_conduction_band_eV": 1.49, "kind": "probably a shallow acceptor"}], "formation_energy_with_fermi_level_at_valence_band_top_eV": {"0": 1.19, "-1": 1.3}, "formation_energy_with_fermi_level_in_mid_gap_eV": 0.5, "growth_for_these_energies": {"favours_the_defect": "most", "chemical_potentials_from_elements_at_0_K_eV": {"Mg": -2.88, "Al": -2.56}, "in_equilibrium_with": ["solid AgInSe₂ from the Materials Project", "solid Ag₂Se from the Materials Project", "solid MgSe from the Materials Project", "solid MgSe₂ from the Materials Project"]}, "unpaired_electrons": {"0": 1, "-1": 0}}, "structure": {"cell": {"a": 6.051, "c": 11.316}, "sites": [["Ag", "2a", 0, 0, 0], ["Ag", "2c", 0, 0.5, 0.25], ["In", "2b", 0, 0, 0.5], ["Al", "2d", 0, 0.5, 0.75], ["Se", "8g", 0.2292, 0.2652, 0.632]], "relaxed_in": "r²SCAN+rVV10", "starting_structure": "a calculated one from the Materials Project"}, "ground_state": {"method": "r²SCAN+rVV10", "program": "our DFT code", "energy_above_hull_meV_per_atom": 1, "magnetic_order": "none"}, "notes_on_the_results": {"notes": ["Aligned by the mean electrostatic potential, HSE06's valence-band top lies 0.38 eV below r²SCAN+rVV10's, and its conduction-band bottom 0.21 eV above r²SCAN+rVV10's, whose gap is 1.01 eV with the supercell's settings. Unless it is said below, a deep level stays put while those edges move, so its depth changes by that edge's shift.", "At a charge of 0 the hole has a wide orbital made of the band's own states, so that hole's energy is counted from the valence-band top, and moves with it from r²SCAN to HSE06.", "At a charge of −1, it has 4 Se at 2.52 Å, where Al had 4 Se at 2.39 Å. At a charge of 0, with one unpaired electron, it has 4 Se at 2.53 Å, where Al had 4 Se at 2.39 Å.", "With the Fermi level at the valence-band top, the formation energy is 2.51 eV at a charge of +3, 1.85 eV at +2 and 1.41 eV at +1. By these runs those charges are never stable, and in a larger cell the defect may not keep them.", "With the Fermi level less than 0.31 eV below the conduction-band bottom its energy is below zero, so it would form until it had pushed the Fermi level back.", "The level (0/−1) is probably shallow, since nearly all of its depth is the correction for the cell's size. Only the nearest neighbours are listed, so longer bonds may be left out."]}, "run_times": {"this_property": ["Our DFT code, r²SCAN single point, 2 runs (8 atoms): 12 s (200 k-points) and 14 s (4×4×4 k-mesh) on 4 vCPUs.", "Our DFT code, r²SCAN single point with band energies, 3 runs (8 atoms): from 7 s (5×5×5 k-mesh, bands at 4 k-points) to 13 s (4×4×4 k-mesh, bands at 3 k-points) on 4 vCPUs, summing to 31 s.", "Our DFT code, HSE06 single point with band energies (8 atoms, 75 k-points, bands at 2 k-points): 43 s on 16 vCPUs (AMD EPYC).", "Our DFT code, r²SCAN DFPT Γ-point phonons, permittivity and Born charges with their ground state (8 atoms, 5×5×5 k-mesh, 8×8×8 k-mesh for the density and further k-points of its own for the field's response): 3.4 min on 4 vCPUs (AMD EPYC).", "pydefect, finite-size charge corrections, 18 runs: 2 to 3 s each on 4 vCPUs, summing to 37 s.", "Its runs, timed or not, include those on the perfect crystal, and any on an element, but not those behind its hull of competing phases."]}}